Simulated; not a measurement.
{"formula": "Al2GeO5", "space_group": "P-1", "property": "point defect", "of": {"defect": "Ga on Ge's site", "site": ["Ge", "2i", 0.2059, 0.7015, 0.066]}, "method": {"name": "r²SCAN supercell at one k-point, searched from several starting structures in PBEsol, relaxed in VASP, given its energies by single points in our DFT code, corrected for its size, and set against HSE06's band edges", "program": "VASP 6.6.1 for the supercells' structures, with our DFT code for their energies, our DFT code for the band edges and the permittivity, and pydefect 0.10.1 for the correction", "known_error": "Twenty-four acceptors' levels were 0.26 eV from measured ones on average, and mostly too deep, and localised holes were up to 0.8 eV too deep; formation energies were 0.5 eV off for Schottky and Frenkel pairs, nearly all in halides, and a like calculation of neutral oxygen vacancies was 0.8 eV off. All those tests but the oxygen vacancies' had VASP's energies for the supercells, and not our DFT code's. The cells weren't relaxed again in our DFT code, which would usually change the energies only slightly. A capture's relaxation and emission peak are more sensitive to that."}, "notes": ["Charges from +1 to −1 were calculated, in a supercell of 96 atoms whose images lie 9.8 Å apart. There, at one mean-value k-point, away from Γ, VASP relaxed eleven defect structures with PBEsol, and then, with r²SCAN, the best at each charge that the defect held. A relaxation stops, often at its first step in the second functional, once it is predicted to gain under 4 meV more in the first or 8 meV in the second, and that gain is counted. One that runs out of steps may have up to 50 meV left. The size correction (after Kumagai and Oba) uses a static permittivity of 8.0 to 9.1 by axis. Of two sites it is on the one that is lowest at a charge of −1, by 0.01 eV in PBEsol. Its other charges were started only there, and on another site its levels may differ.", "No charge more negative than −1 was calculated, so any level at which this Ga takes electrons into its own s shell is missing. Only the nearest neighbours are listed, so longer bonds may be left out. HSE06 often makes so wide a gap too narrow, by a few tenths of an eV or, in the widest, by over 2 eV, so levels may lie further from one edge or both than is given, and one just inside the true gap may be missed. The edges' error also passes into the formation energies of charged states, and of those with a shallow or localised carrier.", "The remaining notes are on the crystal's structure and ground state.", "The gap in r²SCAN is typically 20 to 30% too narrow, by our tests."], "caution": "Some of these results are doubtful; see the notes after them.", "values": {"host_band_gap_eV": 6.04, "stable_charges": [0, -1], "further_charges_may_be_stable": true, "transition_levels": [{"charges": "0/-1", "above_valence_band_eV": 1.82, "below_conduction_band_eV": 4.22, "kind": "hole localised at the defect"}], "formation_energy_with_fermi_level_at_valence_band_top_eV": {"0": 1.6, "-1": 3.41}, "formation_energy_with_fermi_level_in_mid_gap_eV": 0.39, "growth_for_these_energies": {"favours_the_defect": "most", "chemical_potentials_from_elements_at_0_K_eV": {"Ga": -3.57, "Ge": -3.35}, "in_equilibrium_with": ["O₂ gas at 1000 K and 1 bar", "solid Al₂O₃ from the Materials Project", "solid Ga₂O₃ from the Materials Project"]}, "unpaired_electrons": {"0": 1, "-1": 0}, "capture_of_a_carrier": {"charge_before": 0, "captures": "electron", "zero_phonon_line_eV": 4.22, "relaxation_energy_eV": 1.36, "mean_phonon_energy_meV": 69, "huang_rhys_factor": 19.8, "classical_barrier_to_nonradiative_capture_eV": 1.5, "emission_peak_if_radiative_eV": 2.86, "emission_width_at_300_K_eV": 0.77}}, "structure": {"cell": {"a": 5.641, "b": 7.262, "c": 8.03, "alpha": 73.91, "beta": 89.86, "gamma": 78.86}, "sites": [["Al", "2i", 0.0446, 0.3177, 0.2971], ["Al", "2i", 0.1409, 0.9025, 0.3898], ["Al", "2i", 0.3392, 0.1078, 0.0885], ["Al", "2i", 0.4484, 0.7083, 0.6974], ["Ge", "2i", 0.2059, 0.7015, 0.066], ["Ge", "2i", 0.309, 0.2944, 0.6679], ["O", "2i", 0.048, 0.2918, 0.0597], ["O", "2i", 0.0583, 0.2833, 0.5475], ["O", "2i", 0.1367, 0.8826, 0.631], ["O", "2i", 0.1639, 0.8989, 0.159], ["O", "2i", 0.2519, 0.5117, 0.7326], ["O", "2i", 0.258, 0.4882, 0.2438], ["O", "2i", 0.3215, 0.1185, 0.3183], ["O", "2i", 0.3732, 0.1029, 0.8625], ["O", "2i", 0.4425, 0.7256, 0.4607], ["O", "2i", 0.4465, 0.7171, 0.9284]], "relaxed_in": "r²SCAN", "starting_structure": "a guess, made by putting other elements into another crystal's structure, and relaxing or resizing it with learned potentials"}, "ground_state": {"method": "r²SCAN", "program": "our DFT code", "energy_above_hull_meV_per_atom": 0, "magnetic_order": "none"}, "notes_on_the_results": {"notes": ["Aligned by the mean electrostatic potential, HSE06's valence-band top lies 0.91 eV below r²SCAN's, and its conduction-band bottom 0.26 eV above r²SCAN's, whose gap is 4.87 eV with the supercell's settings. Unless it is said below, a deep level stays put while those edges move, so its depth changes by that edge's shift.", "The formation energies and levels are from single points in our DFT code with r²SCAN, at the same k-point, on the structures that VASP relaxed: the perfect cell's and the defect's at charges of +1, 0 and −1, and also as the trapped hole distorts it. The elements' energies are our DFT code's too, as the chemical potentials are. The structures, the spins, the orbitals that decide which states count and the relaxation that follows a capture are VASP's. So are r²SCAN's own gap and band edges above, and the energy by which the perfect crystal traps a carrier, which therefore compares only roughly with the energies here.", "At the level (0/−1) the hole is localised on a single O (one with 2 Al and 1 Ga neighbours). Its energy is taken from the orbital that it empties, in the distorted cell with that orbital filled, since r²SCAN would spread it out, and moves with the valence-band top from r²SCAN to HSE06. It isn't known whether the defect can turn positive, since no starting structure put a second hole into the first one's distortion.", "At a charge of −1, it has 4 O at 1.82 to 1.85 Å, where Ge had 4 O at 1.74 to 1.77 Å. At a charge of 0 the defect has the localised hole. 80% of its orbital is on one O. The O's 2 bonds to Al, of 1.82 to 1.87 Å, lengthen by between 0.14 and 0.16 Å, and its bond to Ga, of 1.82 Å, lengthens by 0.09 Å.", "At a charge of 0 the defect can capture an electron from the conduction-band bottom, which frees 4.22 eV. The atoms then move, by 1.8 amu^½ Å in mass-weighted distance, and give 1.36 eV to phonons, so the emission peaks at 2.86 eV. Of that relaxation, 0.41 eV is the correction for the cell's size, mostly for the ions' polarisation beyond it. The motion and its forces are only those within the cell. By the forces that set off that motion, the phonons' mean energy is 69 meV, and so the Huang–Rhys factor is 20. That makes the band 0.72 eV wide at half its height in the cold, and 0.77 eV at 300 K. The two states' parabolas cross 1.5 eV up, which is the classical barrier to capture without light. Any error in HSE06's gap passes into these energies. Stiff modes rule the phonons' mean energy, so the Huang–Rhys factor is a lower bound. The electron is taken from its band's edge, though by this method it first traps itself in this crystal, by perhaps 0.25 eV, which would lower the zero-phonon line by as much. In our tests in GaN, this method's emission peaks were 0.15 to 0.9 eV too low.", "These further numbers aren't settled. A state at a charge of +1 isn't counted, since this method can't put a further, loosely held hole on the same footing as the trapped first one. If it is counted, then by r²SCAN's own states, at +1, 0 and −1, without the trapped one, (+1/−1) lies 0.61 eV above the valence-band top. A carrier in a wide orbital is counted from its band edge there, and moves with it from r²SCAN to HSE06. The energy of so spread a hole depends on the cell. At its one k-point, the perfect crystal's highest filled level lies 0.03 eV below the valence-band top.", "By this method a hole also traps itself in the perfect crystal, by 0.68 eV, so no more than the rest of its depth binds it to the defect.", "O₂ is taken as no richer than at 1000 K and 1 bar, and all else is at 0 K. With the Fermi level less than 2.62 eV below the conduction-band bottom its energy is below zero, so it would form until it had pushed the Fermi level back."]}, "run_times": {"this_property": ["Our DFT code, r²SCAN single point (32 atoms, 36 k-points): 13 s on 16 vCPUs (Intel Xeon).", "Our DFT code, HSE06 single point with band energies (32 atoms, 18 k-points, bands at 1 k-point): 76 s on 16 vCPUs (Intel Xeon).", "Our DFT code, r²SCAN single point with band energies (32 atoms, 60 k-points, bands at 4 k-points): 10 s on 16 vCPUs (Intel Xeon).", "Our DFT code, r²SCAN DFPT Γ-point phonons, permittivity and Born charges with their ground state (32 atoms, 36 k-points, further k-points of its own for the field's response): 1.8 min on 16 vCPUs (AMD EPYC).", "pydefect, finite-size charge corrections, 20 runs: 2 to 4 s each on 4 vCPUs, summing to 45 s.", "Our DFT code, r²SCAN single point, 5 runs (96 atoms, 1 k-point): from 16 s to 2.4 min (spin-polarised) on 4 vCPUs (Intel Xeon), summing to 6.5 min.", "Our DFT code, r²SCAN single point with band energies (32 atoms, 60 k-points, bands at 13 k-points): 98 s on 4 vCPUs (Intel Xeon).", "Its runs, timed or not, include those on the perfect crystal, and any on an element, but not those behind its hull of competing phases."]}}